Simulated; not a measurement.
{"step": "Ru(tmm)(CO)3* → Ru(CO)3* + tmm*", "abbreviations": {"tmm": "trimethylenemethane, C4H6"}, "face": "RuAl(100)", "about": "Part of a network of reactions for the thermal atomic layer deposition of RuAl on itself. The slab was cut from the crystal at rev-vdW-DF2's lattice (a = 2.993 Å), and is 8.8 Å thick, with its lowest 57% of atoms held and Al outermost. In rev-vdW-DF2 it had the lowest surface energy of 8 endings of 5 low-index faces that aren't polar, each in its smallest cell, at chemical potentials midway between those of the film's equilibria with its two neighbouring solids. In rev-vdW-DF2's tests of this slab with Cl, CO and an adatom, a finer k-mesh than the energies' moved an energy of adsorption by up to 0.02 eV (0.9%), a wider cell (where the site was the same) by 0.02 eV (0.9%), and more held layers by 0.02 eV (1.2%), where the percentages are of those energies' mean size.", "method": "Plane-wave PAW DFT in our DFT code. rev-vdW-DF2 made the structures and vibrations, from starts that learned potentials proposed, and r²SCAN+rVV10, optB88-vdW and RPBE are single points on those structures. optB88-vdW is close kin to rev-vdW-DF2, so their agreement shows little, and RPBE has no dispersion, so it binds large fragments too weakly. A star marks what is adsorbed. Each fragment is alone in its cell on a clean face, where a film that grows is crowded and rough. Energies are electronic, with no zero-point energy unless they say so. The slab is Al72Ru54, with its lowest 72 atoms held, in a cell of 1.61 nm² by 27.5 Å, with a dipole correction. Its k-mesh is 2×2 shifted for structures and 3×3 for energies, which are extrapolated from a Gaussian smearing of 0.2 eV. Each energy had a search for lower electronic states. rev-vdW-DF2's also tested for a magnet, and the other methods have spin only where it found one. Wavenumbers are with the slab held still, so by the reduced mass the stretch of a bond to one of its atoms is too low, by up to about half where that atom is much the lighter. Reactants and products are each at their lowest found, and apart, from runs that aren't among those timed here. For a metal complex that any cycle doses, a whole silane, H2, O2, O3 and N2O, that is only among the forms in which it lands from the gas. Free molecules and solids were relaxed in rev-vdW-DF2 too, in cells and meshes of their own, and each method has one cutoff for them and the slab. Atoms count as bonded within 1.22 times the sum of their covalent radii plus 0.1 Å, and hollows of different stacking aren't told apart.", "search": "The learned potential PET-MAD began 64 scans, and refined the lowest, which it also tried at 24 other places. Another learned potential climbed from 32 copies of the lowest tops. DFT tried 2 of the lowest paths, and a lower one may exist. Moves between sites and conformers are taken to be faster than the step. One calculator jumped between all these structures, which is the likely cause of any warning on its trajectory's energy.", "known_errors": ["Against 15 barriers of small molecules on Ru, Rh, Ir and NiAl, derived from measurements (three are those of functionals that match molecular beams, one of them RPBE), the mean absolute error was 0.41 eV (46% of the mean size) in rev-vdW-DF2, 0.50 (55%) in r²SCAN+rVV10, 0.35 (39%) in optB88-vdW and 0.16 (18%) in RPBE. On average rev-vdW-DF2 put the 7 from the gas 0.56 eV (77%) too low, the 5 splittings on the surface 0.29 eV (31%) too low and the 3 recombinations 0.28 eV (22%) too high. In rev-vdW-DF2, 29 differences between them of over 0.2 eV (0.87 on average) were 58% off, and 86% had the right sign. So rev-vdW-DF2 missed our pass mark (0.2 eV and 25%, with differences under 50% off and 85% right in sign). RPBE met it. Trends between faces are barely tested. No measured case had a halogen, a precursor or a large ligand, or was on Mo or a silicide.", "In all 26 whole reactions that were checked against tabulated enthalpies (of metal halides, carbonyls and RuO₄), all four methods put the way from the gaseous precursor to the film too far uphill, by a mean 1.6 to 1.9 eV a molecule (47% to 57% of the mean size). Their spread doesn't show this error, and how it's shared among the steps is unknown.", "A random 162 steps were searched again on PET-MAD alone, about three times as hard and from another seed. In rev-vdW-DF2 its top was over 0.1 eV lower (about 14% of a typical barrier) in 24, and that much higher in 11. Only 10 of the lower ones were converged saddles that lead to the products, and those were at most 0.5 eV lower.", "As a test of the program alone, VASP made r²SCAN+rVV10 single points on the same structures for 1099 steps of smaller fragments without spin. Its barriers differed from our DFT code's by a mean 0.004 eV (0.6% of their mean size), and by at most 0.03."], "outcome": "The top is a saddle that was converged on DFT's forces, with a negative curvature along its mode. DFT relaxations from its two sides gave the structures before and after it. Those could stop at 0.05 eV/Å, so either may be a shelf and no true minimum. It's the highest point of a path of several stages, not all of which DFT followed. The reactants are still whole on both sides of this saddle, so it only changes how they're bound. A further search went on from there towards the products, and its top lies 1.33 eV lower in rev-vdW-DF2.", "top_above_the_reactants_eV": {"rev-vdW-DF2": 0.27, "r²SCAN+rVV10": 0.34, "optB88-vdW": 0.27, "RPBE": 0.3, "range": "0.07 eV, 24% of their mean size (0.07 eV without RPBE)"}, "top_above_the_free_molecule_eV": {"rev-vdW-DF2": -1.27, "r²SCAN+rVV10": -1.19, "optB88-vdW": -1.43, "RPBE": 0.05, "range": "1.48 eV, 150% of their mean size (0.24 eV without RPBE)", "signs": "differ, but only by RPBE's"}, "reaction_energy_eV": {"rev-vdW-DF2": -2.79, "r²SCAN+rVV10": -2.73, "optB88-vdW": -2.75, "RPBE": -2.91, "range": "0.18 eV, 6% of their mean size (0.06 eV without RPBE)", "signs": "agree"}, "rates": {"about": "By transition-state theory, at kT/h over the highest in free energy of the top and the two sides, with no tunnelling, diffusion or count of equivalent paths. Where two fragments meet, a constant is per site, and is to be multiplied by both coverages. The adsorbate's atoms vibrate harmonically on a rigid slab, with imaginary modes and those under 50 cm⁻¹ raised to that, which understates the entropy of what is loosely bound.", "°C": [200, 300, 400], "forward": {"rev-vdW-DF2_zero_point_change_to_the_top_eV": -0.03, "rev-vdW-DF2_prefactor_over_the_top_at_300_°C_per_s": "6.3e+12", "log10_rate_constant_per_s": {"rev-vdW-DF2": [10.2, 10.7, 11.0], "r²SCAN+rVV10": [9.4, 10.0, 10.5], "optB88-vdW": [10.1, 10.6, 11.0], "RPBE": [9.8, 10.4, 10.8], "range": [0.8, 0.7, 0.5], "range_without_RPBE": [0.8, 0.7, 0.5]}}, "backward": {"rev-vdW-DF2_zero_point_change_to_the_top_eV": -0.01, "rev-vdW-DF2_prefactor_over_the_top_at_300_°C_per_s": "3.9e+12", "log10_rate_constant_per_s": {"rev-vdW-DF2": [-19.9, -14.2, -10.3], "r²SCAN+rVV10": [-20.1, -14.4, -10.4], "optB88-vdW": [-19.6, -14.0, -10.0], "RPBE": [-21.6, -15.6, -11.4], "range": [2.0, 1.6, 1.4], "range_without_RPBE": [0.5, 0.4, 0.4]}}, "from_the_gas": {"about": "Of an ideal gas that is trapped at every collision, and then either leaves or takes this step, on 15 sites a nm².", "collisions_per_site_and_s_at_10_Pa": [5200.0, 4700.0, 4400.0], "log10_chance_per_collision": {"rev-vdW-DF2": [0.0, 0.0, 0.0], "r²SCAN+rVV10": [0.0, 0.0, 0.0], "optB88-vdW": [0.0, 0.0, 0.0], "RPBE": [-5.6, -5.5, -5.3], "range": [5.6, 5.5, 5.3], "range_without_RPBE": [0.0, 0.0, 0.0]}}}, "in_rev-vdW-DF2": {"apart": {"Ru(tmm)(CO)3*": "Ru to 1 Al; C to 1 Al; O to 1 Al (×2)", "Ru(CO)3*": "Ru to 4 Al and 1 Ru", "tmm*": "C to 1 Al (×3)"}, "along_the_path": {"before": {"eV_against_the_top_on_the_structures_mesh": -0.03, "parting_Ru1–C2_Å": 2.24, "bonded": "Ru to 2 Al; C to 1 Al (×2); O to 1 Al"}, "top": {"eV_against_the_top_on_the_structures_mesh": 0.0, "parting_Ru1–C2_Å": 2.21, "bonded": "Ru to 1 Al; C to 1 Al (×2); O to 1 Al"}, "after": {"eV_against_the_top_on_the_structures_mesh": -0.95, "parting_Ru1–C2_Å": 2.3, "bonded": "Ru to 2 Al; C to 1 Al (×4); O to 1 Al"}}, "at_the_top": {"bonds_to_the_slab_Å": {"Ru1–Al(s)": [2.87], "C6–Al(s)": [2.06], "C14–Al(s)": [2.32], "O15–Al(s)": [2.03]}, "own_bonds_Å": {"Ru1–C2": 2.21, "Ru1–C5": 2.48, "C2–C5": 1.45, "C5–C6": 1.48, "C5–C9": 1.39, "Ru1–C12": 1.92, "C12–O13": 1.17, "Ru1–C14": 1.87, "C14–O15": 1.23, "Ru1–C16": 1.9, "C16–O17": 1.16}, "bader_charge_e": -1.91, "bader_charges_e": {"Ru1": 0.59, "C2": -0.15, "C5": -0.04, "C6": -0.56, "C9": -0.2, "C12": 0.69, "O13": -1.14, "C14": 0.4, "O15": -1.29, "C16": 0.91, "O17": -1.12}, "work_function_eV": {"clean": 3.39, "with_it": 3.92}, "largest_move_of_a_slab_atom_Å": 0.26, "wavenumbers_cm-1": "38i 42 52 61 64 68 98 109 122 135 155 186 231 284 305 374 390 405 439 444 458 469 483 501 516 582 591 616 689 787 821 868 951 962 1001 1023 1078 1282 1337 1389 1449 1475 1581 1875 1969 2901 2961 2970 3031 3100 3112", "structure_Å": "Ru1 0.00 0.00 2.73; C2 0.21 -1.67 4.16; H3 -0.70 -2.23 4.37; H4 0.70 -1.31 5.07; C5 1.07 -2.20 3.12; C6 0.64 -3.37 2.31; H7 -0.32 -3.76 2.68; H8 1.38 -4.18 2.44; C9 2.27 -1.54 2.87; H10 2.68 -0.81 3.57; H11 2.99 -1.99 2.17; C12 -1.82 -0.60 2.70; O13 -2.91 -0.79 3.08; C14 -0.60 1.62 2.01; O15 -1.27 2.65 2.04; C16 0.71 1.01 4.18; O17 0.98 1.65 5.10; Al(s) 0.54 1.00 0.09; Al(s) 0.56 -3.20 0.26; Al(s) -1.54 3.14 0.09"}}, "notes": ["Ru(tmm)(CO)3* is taken as it lands from the gas, with no full bond from its Ru to the slab. A form with one may be much lower, and may be the one in which it lands on another face.", "Whatever has over nine atoms other than H is in a wider cell than the rest. Each energy is taken against its own cell's clean slab."], "run_times": ["a search for a fragment's poses with the learned potential PET-MAD (143 atoms): 1,227 s on 16 vCPUs (AMD EPYC).", "a search for a step's saddles with the learned potential PET-MAD, 2 runs (143 atoms): 3,692 to 6,576 s each on 16 vCPUs (AMD EPYC).", "rev-vdW-DF2 search for a saddle and its ends in our DFT code, with the learned potential PET-MAD choosing the steps, 2 runs (143 atoms): 3,825 to 10,747 s each on 16 vCPUs (AMD EPYC).", "rev-vdW-DF2 relaxation of a slab in our DFT code (126 atoms): 84 s on 16 vCPUs (AMD EPYC).", "rev-vdW-DF2 single point on a slab in our DFT code, with a search for lower electronic states, 3 runs (126 to 143 atoms): 52 to 442 s each on 16 vCPUs (AMD EPYC).", "r²SCAN+rVV10 single point on a slab in our DFT code, with a search for lower electronic states, 2 runs (126 to 143 atoms): 325 to 327 s each on 16 vCPUs (AMD EPYC).", "optB88-vdW single point on a slab in our DFT code, with a search for lower electronic states, 2 runs (126 to 143 atoms): 91 to 119 s each on 16 vCPUs (AMD EPYC, Intel Xeon).", "RPBE single point on a slab in our DFT code, with a search for lower electronic states, 2 runs (126 to 143 atoms): 63 to 101 s each on 16 vCPUs (AMD EPYC).", "searches for saddles and their ends with a learned potential, and not DFT (143 atoms): 38 s on one shared H100.", "rev-vdW-DF2 force constants of an adsorbate by finite differences in our DFT code, 3 runs (143 atoms): 1,023 to 1,468 s each on 16 vCPUs (AMD EPYC)."]}